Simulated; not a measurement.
{"formula": "InAlAs2", "space_group": "P-4m2", "property": "Pockels effect", "method": {"name": "r²SCAN perturbation theory for χ⁽²⁾, the Raman tensors and the Born charges, and r²SCAN+rVV10 finite displacements for the vibrations at Γ, in a clamped cell at 0 K and at low optical frequency", "program": "The DFT code, with our own scripts for combining those by Veithen, Gonze and Ghosez's formula", "known_error": "In our tests on three crystals whose gaps in r²SCAN are under 1.5 eV, CdSe's r was 0.9 times the measured one, GaAs's 1.4 times, and CuCl's had the wrong sign."}, "notes": ["r is in Voigt's notation, with x, y and z along a, b and c. Symmetry gives the entries that aren't listed, and all change sign in the inverted crystal.", "Each largest value is over all polarisations of the light and directions of the field. The field's sense, which isn't given, is the one that makes r positive, and its parts' signs follow that.", "A field E changes the refractive index n by −n³rE/2.", "The remaining notes are on the crystal's structure and ground state.", "The gap in r²SCAN+rVV10 is typically 20 to 30% too narrow, by our tests."], "caution": "The crystal's structure or ground state is in some doubt; see the notes after the results.", "values": {"largest_r_pm_per_V": 2.06, "largest_n3r_pm_per_V": 63.0, "largest_n3r_over_the_permittivity_along_the_field_pm_per_V": 5.15, "of_the_largest_r": {"light_polarised": "at θ = 50° from z and φ = 0° from x", "field": "at θ = 65° from z and φ = 0° from x", "electrons_part_pm_per_V": 2.63, "ions_part_pm_per_V": -0.58, "clamped_permittivity_along_the_field": 12.2, "vibrations_that_give_most": [{"frequency_cm-1": 219, "part_pm_per_V": -0.48, "kinetic_energy": "67% on As and 33% on In"}, {"frequency_cm-1": 75, "part_pm_per_V": 0.39, "kinetic_energy": "55% on As, 28% on In and 18% on Al"}, {"frequency_cm-1": 340, "part_pm_per_V": -0.27, "kinetic_energy": "73% on Al and 27% on As"}]}, "r_pm_per_V": {"r51": 1.89, "r13": 1.49}, "electrons_parts_pm_per_V": {"r51": 2.3, "r13": 2.31}, "ions_parts_pm_per_V": {"r51": -0.42, "r13": -0.82}, "refractive_indices_for_light_polarised": {"across c": 3.129, "along c": 3.13}}, "structure": {"cell": {"a": 4.144, "c": 5.875}, "sites": [["In", "1a", 0, 0, 0], ["Al", "1c", 0.5, 0.5, 0.5], ["As", "2g", 0, 0.5, 0.2714]], "relaxed_in": "r²SCAN+rVV10", "starting_structure": "a calculated one, made by putting other elements into a structure from the Materials Project or the Crystallography Open Database and relaxing it with the learned potential PET-OMat"}, "ground_state": {"method": "r²SCAN+rVV10", "program": "dft", "energy_above_hull_meV_per_atom": 12, "magnetic_order": "none"}, "notes_on_the_results": {"notes": ["The electrons' response keeps r²SCAN's own gap, which is about 1.3 eV on its k-mesh, though a mesh can miss the band edges. The cell is clamped, as above its acoustic resonances, so the part that a piezoelectric strain adds is left out.", "The product n³r is largest for about the same light and field as r.", "The ratio of n³r to the clamped permittivity along the field is largest for about the same light and field as r.", "The remaining notes are on the crystal's structure and ground state.", "Another structure of this formula, one from Alexandria in space group I-42d, lies 12 meV per atom below the crystal."]}, "run_times": {"this_property": ["r²SCAN DFPT Raman tensors and χ⁽²⁾ with their ground state (4 atoms, 144 k-points, 2,475-point k-mesh for the density and further k-points of its own for the field's response): 3.1 min on 16 vCPUs (AMD EPYC).", "r²SCAN+rVV10 finite-difference Γ-point phonons with their ground state (4 atoms, 216 k-points): 14 s on 16 vCPUs (AMD EPYC).", "r²SCAN DFPT permittivity and Born charges with their ground state (4 atoms, 216 k-points, 1,000-point k-mesh for the density and further k-points of its own for the field's response): 91 s on 4 vCPUs (AMD EPYC).", "Together these used 60 vCPU-minutes."]}}